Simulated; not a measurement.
{"formula": "CaZn3Sn4O12", "space_group": "Im-3", "property": "Bader charges", "method": {"name": "r²SCAN, with Bader's analysis of the density", "program": "our DFT code", "known_error": "In our tests on over 100 crystals, our DFT code's and VASP's mean charges of an element differed by 0.01 e in the median, and by about 0.3 e at most, in perchlorates, where our DFT code's match a calculation with all the electrons."}, "notes": ["A Bader charge is not an oxidation state: in a salt it's usually smaller, and in an alloy it also counts how the atoms share the space.", "Our own script averages the atoms' charges, and gives any maximum of the density on a bond between two like atoms of a non-metal or metalloid to those atoms.", "The values leave out spin–orbit coupling.", "The remaining notes are on the crystal's structure and ground state.", "The gap of an oxide of Zn, Cd, In or tetravalent Sn in r²SCAN is often half the real one."], "values": {"mean_charges_e": {"Ca": 1.63, "Zn": 1.35, "Sn": 2.6, "O": -1.34}, "mean_basin_volumes_Å3": {"Ca": 11.9, "Zn": 10.1, "Sn": 9.5, "O": 12.5}}, "structure": {"cell": {"a": 7.718}, "sites": [["Ca", "2a", 0, 0, 0], ["Zn", "6b", 0, 0.5, 0.5], ["Sn", "8c", 0.25, 0.25, 0.25], ["O", "24g", 0, 0.1765, 0.3051]], "relaxed_in": "r²SCAN", "starting_structure": "a calculated one from the Open Quantum Materials Database"}, "ground_state": {"method": "r²SCAN", "program": "our DFT code", "energy_above_hull_meV_per_atom": 73, "magnetic_order": "none"}, "run_times": {"this_property": ["Our DFT code, r²SCAN single point with Bader charges (20 atoms, 6×6×6 k-mesh): 21 s on 4 vCPUs (AMD EPYC)."]}}